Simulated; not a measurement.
{"formula": "GdCu4In", "space_group": "F-43m", "property": "relaxed structure and formation energy", "method": {"name": "r²SCAN", "program": "dft", "known_error": "On alloys and other crystals with few anions or none in our tests, it missed measured formation enthalpies by 0.05 eV per atom and volumes by 1.5% on average. Its competing phases and elements may have used one too. Put on one zero, their energies agreed within 0.13 meV per atom in nine of ten, but about one magnetic run in fifty ended in another state."}, "notes": ["A learned potential took the relaxation's first steps, and DFT finished it. No distortion of lower symmetry was looked for, except any that an order of spins or orbitals brings, so the crystal may be unstable against one.", "The hull is built from a list of measured and predicted phases of these elements, in the same method. Most of those were relaxed by a learned potential and then loosely by DFT, which in a few left the potential's cell as it was.", "In our tests the cohesive energies of 22 transition metals missed by 0.4 eV per atom on average, and a compound carries its elements' errors in proportion.", "The formation energy is relative to ferromagnetic hcp Gd, fcc Cu and tetragonal In.", "Our list of phases has no other structure of this formula, so none was compared.", "r²SCAN can choose the wrong magnetic order in a metal."], "caution": "Some of these results are doubtful; see the notes after them.", "values": {"formation_energy_eV_per_atom": -0.275, "energy_above_hull_meV_per_atom": 0, "cohesive_energy_eV_per_atom": 3.94, "band_gap_eV": 0.0, "states_at_fermi_level_per_eV_per_atom": 0.02, "unenhanced_sommerfeld_coefficient_mJ_per_K2_per_mol_of_atoms": 0.06, "density_g_per_cm3": 9.34, "volume_Å3_per_atom": 15.59, "magnetic_order": "antiferromagnetic", "kind_of_order_is_decided_in_this_method": true, "net_moment_μB_per_formula_unit": 0.0, "dimensions_of_bonding": 3, "is_polar": false, "nearest_neighbours_Å": {"Cu–Cu": 2.54, "Cu–In": 2.99, "Gd–Cu": 2.99}, "neighbours": {"Gd": "12 Cu at 2.99 Å and 4 In at 3.12 Å", "Cu": "6 Cu (3 at 2.54 and 3 at 2.56 Å), 3 In at 2.99 Å and 3 Gd at 2.99 Å [icosahedron]", "In": "12 Cu at 2.99 Å and 4 Gd at 3.12 Å"}, "lowest_mixture_of_other_formulas": [{"formula": "GdCu5In", "space_group": "Pnma", "share_of_atoms": 0.875, "formation_energy_eV_per_atom": -0.229, "structure_is_by_analogy": true}, {"formula": "GdCuIn", "space_group": "P-62m", "share_of_atoms": 0.125, "formation_energy_eV_per_atom": -0.454, "structure_is_by_analogy": true}], "energy_above_that_mixture_meV_per_atom": -18}, "structure": {"cell": {"a": 7.206}, "sites": [["Gd", "4a", 0, 0, 0], ["Cu", "16e", 0.6244, 0.6244, 0.6244], ["In", "4c", 0.25, 0.25, 0.25]], "relaxed_in": "r²SCAN", "before_relaxation": {"source": "a calculated one from the Materials Project", "space_group": "F-43m", "cell": {"a": 7.205}, "sites": [["Gd", "4a", 0, 0, 0], ["Cu", "16e", 0.6245, 0.6245, 0.6245], ["In", "4c", 0.25, 0.25, 0.25]]}}, "measured": ["The measured magnetic order of its Gd atoms is antiferromagnetic, with frustrated planes between the ordered ones, by neutron diffraction, on a powder, at low temperature (quoted by Stockert et al., arXiv:1907.09885, 2019).", "The measured Néel temperature of its Gd atoms is about 7 K (quoted by Stockert et al., arXiv:1907.09885, 2019).", "A real order can be non-collinear, or repeat over a longer distance than any of the few arrangements that are calculated."], "notes_on_the_results": {"notes": ["The states at the Fermi level are averaged over about 0.1 eV. Its bands overlap so little that this average may be what gives it most of them, so they and the Sommerfeld coefficient are only rough.", "The relaxed crystal is itself among the listed phases, one from the Materials Project, and the Materials Project or the COD lists a sample in its space group.", "It has no gap, as the valence and conduction bands overlap, by at least 0.14 eV."]}, "run_times": {"relaxation_and_ground_state": ["r²SCAN single point, 5 runs (spin-polarised): from 7 s (6 atoms, 5×5×5 k-mesh) to 35 s (12 atoms, 256 k-points, light settings) on 4 vCPUs (AMD EPYC), summing to 1.9 min.", "r²SCAN single point, 3 runs (spin-polarised): from 14 s (12 atoms, 512 k-points) to 29 s (24 atoms, 256 k-points) on 16 vCPUs (AMD EPYC), summing to 68 s.", "r²SCAN relaxation (6 atoms, 432 k-points, spin-polarised, 4 steps): 25 s on 4 vCPUs (AMD EPYC).", "r²SCAN single point with band energies, 4 runs (24 atoms, 256 k-points, spin-polarised): from 59 s (bands at 20 k-points) to 3.5 min (bands at 199 k-points) on 16 vCPUs (AMD EPYC), summing to 7.2 min.", "Together these used 2.4 vCPU-hours."]}}